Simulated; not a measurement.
{"formula": "BiS2", "space_group": "C2/m", "property": "band gap under pressure", "method": {"name": "r²SCAN+rVV10, from cells of slightly less and more volume with the shape and atoms relaxed, at 0 K", "program": "dft", "known_error": "In our tests of r²SCAN on nine mostly stiff crystals without moments, the gap's dE/d ln V was on average 1.0 eV from the measured one and its dE/dP 7 meV per GPa, though a soft crystal's error per GPa can be many times that."}, "notes": ["Its molecules, chains or layers are only weakly bound to one another, so the modulus, and any slope per GPa, is rough.", "The slopes leave out spin–orbit coupling, which can change them.", "The remaining notes are on the crystal's structure and ground state.", "Without spin–orbit coupling, the gap in r²SCAN+rVV10 of a compound of Pb, Bi or Po can be far wider than the real one, as it is in PbTe and Bi₂Te₃.", "With spin–orbit coupling a gap in r²SCAN+rVV10 is usually too narrow, so it needn't be nearer the real one than the gap without."], "caution": "Some of these results are doubtful; see the notes after them.", "structure": {"cell": {"a": 15.835, "b": 4.021, "c": 11.404, "beta": 127.47}, "sites": [["Bi", "4i", 0.1053, 0, 0.3844], ["Bi", "4i", 0.203, 0, 0.1047], ["S", "4i", 0.1565, 0, 0.841], ["S", "4i", 0.2866, 0, 0.6509], ["S", "4i", 0.4229, 0, 0.4653], ["S", "4i", 0.4642, 0, 0.052]], "relaxed_in": "r²SCAN+rVV10", "starting_structure": "a calculated one from the Materials Project"}, "values": {"gap_slope_with_pressure_meV_per_GPa": -34.7, "gap_slope_with_log_volume_eV": 1.15, "least_direct_gap_slope_with_log_volume_eV": 0.44, "hydrostatic_bulk_modulus_GPa": 33.1}, "measured": ["Measured: bulk modulus 35.5 GPa (monoclinic high-pressure phase, powder XRD in diamond anvil cell)."], "ground_state": {"method": "r²SCAN+rVV10", "program": "dft", "energy_above_hull_meV_per_atom": 11, "band_gap_eV": 1.3, "band_gap_with_spin_orbit_eV": 0.9, "magnetic_order": "none"}, "notes_on_the_results": {"notes": ["With 2% less and more volume (steps of 0.02 in ln V), and the shape and atoms relaxed, the pressure changes by +0.72 and −0.61 GPa, which is a bulk modulus of 33.1 GPa. Each 1% of volume changes a by 0.10%, b by 0.23% and c by 0.53%, and the angles too.", "The r²SCAN+rVV10 gap changes by −21 meV when squeezed and by +25 meV when stretched, so dE/d ln V is 1.15 eV and dE/dP is −34.7 meV per GPa.", "The least direct gap changes by −8 meV when squeezed and by +10 meV when stretched, so its dE/d ln V is 0.44 eV and its dE/dP is −13.4 meV per GPa.", "A slope of under 1 eV in the volume is within the method's error, so even its sign is unsure."]}, "run_times": {"this_property": ["r²SCAN+rVV10 relaxation in a fixed cell, 9 runs (12 atoms, 135 k-points): from 17 s (3 steps) to 48 s (5 steps) on 16 vCPUs, summing to 4.1 min.", "r²SCAN+rVV10 single point with band energies, 3 runs (12 atoms, bands at 63 k-points): from 6 s to 11 s (both of those: 40 k-points) on 16 vCPUs, summing to 24 s.", "Together these used 72 vCPU-minutes."]}}